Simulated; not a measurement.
{"material": "amorphous Al₅₀La₅₀ oxide", "family": "amorphous high-κ oxides", "design": {"base": "Al", "second": "La", "second_percent": 50, "third": null, "third_percent": 0, "fourth": null, "fourth_percent": 0, "nitrogen": 0}, "nominal_atomic_percent": {"Al": 20.0, "La": 20.0, "O": 60.0}, "method": "One cell of this glass, which learned potentials quenched from the melt and DFT then relaxed. One cell's values scatter about the glass's. Springs kept the hot anions from pairing. So fast a quench leaves more disorder than a real glass has, and the composition may really crystallise or unmix. VASP then calculated the cells in r²SCAN+rVV10 at one k-point, without spin. A cell counts as relaxed if no force is over 0.15 eV/Å. A learned potential proposes how the ions follow a strain or a field, and directions in which it slides are pinned. That can leave one cell's modulus a fifth too high. The moduli are Voigt's averages, an upper bound. Neighbours are counted within 1.32 times the cation's usual distance to its three nearest anions, and their means are over the cations. The mean bond length averages each kind of bond's median. The formation energy is from the elements' crystals and molecules, whose runs had their own cutoff and k-meshes, with no correction. The electrons' responses are plain r²SCAN's. The spectrum is of independent electrons on a finer mesh, with the empty bands raised by HSE06's shift. Tauc's line is fitted where α is 30,000 to 200,000 per cm, and no gap is given where it ends well below the cells' lowest transitions. The index is at 633 nm, from ε∞ in a finite field, with that spectrum's dispersion.", "check_against_measurements": {"summary": "Against measurements on dense films and bulk glasses of oxides and oxynitrides, this method's mean error, and its root-mean-square error in a change, were: density 1% low and 5% (45 cases); Young's modulus 18% low and 21% (29 cases); index 1% high and 3% (34 cases); dielectric constant κ 3% low and 37% (76 cases); Tauc gap 13% low and 23% (31 cases, and 1 with no value). Over amorphous materials of all sorts, they were 1% high and 2% for 50 bond lengths, and 1% high and 13% for 53 coordination numbers. No formation energy or thermal conductivity was compared.", "properties": {"density": {"bar": "met", "least_change_taken_as_resolved": "12%"}, "Young's modulus": {"bar": "missed, with an error in a change of 21% (23% among films), against a bar of 11% and 64% for predicting no change", "least_change_taken_as_resolved": "26%"}, "refractive index": {"bar": "missed, with an error in a change of 4.1% among films, against a bar of 3.5% and 19% for predicting no change", "least_change_taken_as_resolved": "7%"}, "dielectric constant κ": {"bar": "missed, with an error in a change of 37% (45% among films), against a bar of 15% and 90% for predicting no change", "least_change_taken_as_resolved": "57%"}, "Tauc gap": {"bar": "missed, with an error in a change of 23%, against a bar of 9% and 39% for predicting no change", "least_change_taken_as_resolved": "26%"}, "mean bond length": {"bar": "missed, with an error in a change of 2.7% among films, against a bar of 2% and 22% for predicting no change", "least_change_taken_as_resolved": "4%"}, "mean coordination number": {"bar": "missed, with an error in a change of 13% (15% among films), against a bar of 10% and 69% for predicting no change", "least_change_taken_as_resolved": "17%"}}}, "known_limit": "In the comparison with measurements, five of nine films with much La or Zr had a calculated κ of 1.6 to 1.8 times the measured one, though two of LaLuO₃ had a third too little. So a rise in κ that comes from adding either may not be real.", "atoms_in_the_cell": {"Al": 20, "La": 20, "O": 60}, "density_g_per_cm3": 4.952, "youngs_modulus_gpa": 100.817, "mean_coordination": 5.45, "mean_bond_length_angstrom": 2.211, "formation_energy_ev_per_atom": -3.508, "static_dielectric_constant": 15.069, "refractive_index": 1.887, "tauc_gap_ev": 5.536, "bulk_modulus_gpa": 97.0, "shear_modulus_gpa": 37.993, "electronic_dielectric_constant": 3.476, "hse06_gap_between_levels_at_gamma_ev": 5.171, "failures": [], "structure_from_the_learned_potential": {"cubic_cell_side_angstrom": 11.289, "positions_angstrom": {"Al": [[5.069, 0.253, 10.434], [0.246, 11.271, 7.178], [2.336, 9.901, 6.096], [7.328, 4.047, 0.143], [10.027, 5.707, 11.125], [4.758, 8.532, 0.702], [6.056, 4.159, 3.181], [4.906, 1.846, 4.927], [4.728, 9.639, 7.717], [1.952, 8.167, 3.693], [7.494, 9.447, 10.902], [8.792, 1.892, 9.727], [0.705, 5.595, 6.576], [1.564, 5.117, 9.309], [0.828, 11.093, 3.693], [0.03, 2.692, 8.067], [11.073, 11.155, 10.102], [4.786, 7.179, 3.353], [10.909, 6.232, 3.999], [9.395, 4.514, 8.215]], "La": [[10.75, 9.322, 1.315], [3.568, 0.183, 2.005], [2.203, 3.388, 4.184], [3.691, 6.598, 6.532], [2.963, 1.364, 8.156], [7.816, 7.361, 1.979], [0.868, 2.345, 0.755], [6.13, 9.83, 4.856], [7.489, 6.149, 5.488], [1.789, 5.909, 1.138], [10.378, 7.796, 8.697], [6.098, 3.33, 7.928], [8.035, 10.68, 8.049], [9.761, 9.154, 5.159], [4.296, 3.323, 0.11], [2.587, 9.029, 9.827], [6.849, 6.918, 8.927], [7.49, 0.837, 1.543], [8.5, 2.023, 5.497], [9.389, 3.959, 2.591]], "O": [[8.395, 8.757, 9.578], [2.173, 8.315, 5.423], [2.776, 1.487, 0.071], [5.234, 8.617, 2.405], [4.701, 3.319, 3.914], [8.758, 1.792, 3.156], [10.896, 4.411, 7.281], [9.22, 6.173, 3.523], [1.797, 10.348, 7.714], [4.245, 10.76, 8.971], [6.402, 3.541, 1.57], [9.399, 0.278, 9.951], [4.19, 10.119, 0.135], [5.745, 5.678, 7.254], [4.061, 8.123, 8.31], [1.977, 9.833, 3.038], [5.156, 0.512, 3.755], [10.547, 10.416, 3.367], [10.905, 1.627, 6.681], [6.719, 10.89, 10.328], [8.226, 2.521, 11.254], [8.405, 5.264, 0.748], [5.348, 1.107, 0.757], [7.478, 4.059, 4.217], [0.153, 4.594, 3.665], [10.939, 4.445, 0.793], [8.528, 7.313, 7.202], [3.31, 7.634, 0.288], [9.966, 3.081, 9.177], [0.113, 0.185, 0.505], [5.249, 7.502, 5.007], [6.324, 4.514, 10.095], [6.269, 1.907, 6.0], [9.906, 7.345, 0.573], [8.187, 10.889, 5.615], [3.075, 6.92, 3.172], [6.351, 9.287, 7.314], [6.297, 8.12, 11.181], [4.815, 1.908, 9.48], [8.283, 9.737, 1.161], [8.141, 4.213, 7.067], [2.829, 4.943, 10.503], [10.992, 6.732, 5.686], [10.316, 9.996, 7.381], [3.443, 1.974, 5.94], [1.46, 1.286, 2.995], [7.845, 8.379, 4.161], [4.046, 10.231, 6.199], [0.536, 0.916, 8.869], [7.755, 1.724, 8.348], [1.542, 3.4, 8.698], [0.223, 9.433, 10.113], [0.996, 10.902, 5.447], [0.424, 7.521, 3.068], [2.121, 5.03, 5.738], [5.878, 5.902, 2.877], [2.524, 3.825, 1.812], [0.348, 6.08, 10.231], [9.137, 5.733, 9.461], [1.56, 6.33, 7.97]]}}, "structure_relaxed_by_dft": {"cubic_cell_side_angstrom": 11.278, "positions_angstrom": {"Al": [[5.063, 0.26, 10.427], [0.244, 11.273, 7.153], [2.339, 9.923, 6.09], [7.322, 4.051, 0.134], [10.018, 5.693, 11.12], [4.737, 8.524, 0.728], [6.053, 4.133, 3.179], [4.886, 1.816, 4.933], [4.721, 9.631, 7.73], [1.959, 8.169, 3.683], [7.471, 9.417, 10.89], [8.785, 1.895, 9.724], [0.7, 5.592, 6.562], [1.557, 5.137, 9.306], [0.837, 11.093, 3.676], [0.023, 2.695, 8.059], [11.067, 11.14, 10.075], [4.785, 7.167, 3.376], [10.904, 6.239, 3.988], [9.376, 4.513, 8.198]], "La": [[10.748, 9.313, 1.305], [3.571, 0.205, 1.999], [2.229, 3.392, 4.157], [3.674, 6.61, 6.531], [2.95, 1.367, 8.175], [7.803, 7.352, 1.984], [0.887, 2.332, 0.717], [6.132, 9.827, 4.875], [7.469, 6.128, 5.468], [1.764, 5.9, 1.153], [10.369, 7.767, 8.676], [6.075, 3.31, 7.891], [8.036, 10.672, 8.047], [9.756, 9.151, 5.156], [4.295, 3.34, 0.081], [2.578, 9.027, 9.841], [6.827, 6.888, 8.922], [7.507, 0.812, 1.514], [8.487, 2.013, 5.483], [9.394, 3.958, 2.584]], "O": [[8.388, 8.73, 9.577], [2.155, 8.339, 5.413], [2.794, 1.475, 11.258], [5.239, 8.595, 2.423], [4.7, 3.284, 3.908], [8.779, 1.789, 3.124], [10.877, 4.412, 7.263], [9.212, 6.151, 3.536], [1.791, 10.365, 7.706], [4.229, 10.746, 8.985], [6.366, 3.57, 1.545], [9.392, 0.285, 9.963], [4.197, 10.113, 0.154], [5.707, 5.653, 7.243], [4.059, 8.109, 8.32], [1.98, 9.831, 3.012], [5.122, 0.481, 3.759], [10.55, 10.396, 3.368], [10.865, 1.634, 6.671], [6.712, 10.871, 10.32], [8.223, 2.527, 11.251], [8.402, 5.26, 0.749], [5.352, 1.117, 0.753], [7.475, 4.011, 4.213], [0.188, 4.613, 3.63], [10.929, 4.406, 0.763], [8.509, 7.263, 7.204], [3.244, 7.669, 0.357], [9.947, 3.084, 9.159], [0.137, 0.173, 0.489], [5.236, 7.51, 5.028], [6.331, 4.512, 10.06], [6.253, 1.853, 5.999], [9.926, 7.311, 0.622], [8.185, 10.883, 5.612], [3.074, 6.892, 3.194], [6.35, 9.295, 7.325], [6.268, 8.096, 11.18], [4.834, 1.905, 9.45], [8.27, 9.716, 1.157], [8.121, 4.204, 7.053], [2.838, 4.978, 10.484], [10.987, 6.74, 5.674], [10.313, 9.983, 7.37], [3.429, 1.984, 5.95], [1.469, 1.303, 2.987], [7.846, 8.37, 4.151], [4.052, 10.228, 6.21], [0.522, 0.939, 8.853], [7.748, 1.72, 8.343], [1.53, 3.417, 8.704], [0.228, 9.419, 10.083], [1.006, 10.93, 5.433], [0.432, 7.522, 3.054], [2.125, 5.018, 5.745], [5.896, 5.889, 2.939], [2.558, 3.812, 1.784], [0.348, 6.083, 10.238], [9.133, 5.72, 9.462], [1.518, 6.346, 7.964]]}}, "run_times": ["melt and quench on the learned potential PET-MAD-S 1.6 (with VASP's single points, to correct its pressure), 6 runs (100 atoms): 3,581 to 4,133 s each on 4 vCPUs (Intel Xeon).", "r²SCAN+rVV10 relaxation in VASP, 6 runs (100 atoms): 363 to 1,317 s each on 16 vCPUs (AMD EPYC, Intel Xeon).", "r²SCAN response to a field in VASP, 4 runs (100 atoms): 1,412 to 2,972 s each on 16 vCPUs (AMD EPYC, Intel Xeon).", "r²SCAN+rVV10 force constants in VASP, 4 runs (100 atoms): 551 to 1,227 s each on 16 vCPUs (AMD EPYC, Intel Xeon).", "r²SCAN+rVV10 elastic constants in VASP, 6 runs (100 atoms): 739 to 1,664 s each on 16 vCPUs (AMD EPYC).", "HSE06 levels in VASP, 4 runs (100 atoms): 163 to 341 s each on 16 vCPUs (AMD EPYC, Intel Xeon).", "r²SCAN optical spectrum in VASP, 4 runs (100 atoms): 434 to 813 s each on 16 vCPUs (AMD EPYC, Intel Xeon)."]}